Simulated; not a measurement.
{"film": "amorphous In–Al–Zn oxide (In:Al:Zn = 3:1:2)", "defect": "one H in an oxygen vacancy", "series": "Single H atoms in oxygen vacancies in amorphous In–Al–Zn oxide (In:Al:Zn = 3:1:2), from site to site", "method": "Plane-wave PAW DFT in our DFT code, at the one k-point (¼, ¼, ¼) and at the film's own fixed lattice. r²SCAN found the structures, with the middle of a smooth cutoff at 330 eV in the searches and then at 540 eV. HSE06, DD-PBE0 and HISS are single points at those structures, at 510 eV. DD-PBE0 has 1/ε∞ = 0.274 of exact exchange, by the film's calculated ε∞, and HISS is a double range-separated hybrid. An even number of electrons was relaxed without spin, and then tested for a lower magnetic state in r²SCAN, but in the hybrids only at saddles with a narrow gap. \"HSE06, relaxed\" is no single point, but has each structure converged again in HSE06. At each charge DFT relaxed starting structures about the site, and for a full shell that stayed there a learned potential proposed more. The lowest form at the site was taken, which needn't be the lowest in the cell. Where hops were searched, it then settled, step by step, into any lower minimum that it reaches with its electrons kept, either over less than 0.2 eV or, if that minimum is no hop away, by a way no higher than its lowest hop. Values are for the settled form unless they say otherwise. Only forms with the H on metal were searched, and a hydroxyl beside trapped electrons may lie lower, as one did by 1.1 eV in r²SCAN in a cell of amorphous SnO₂. Further electrons count as the defect's if a metal within 4.2 Å of the H has a good share of them, so their trap may be a new bond beside it. Some starts at −1 moved metals, an O or the H by 1 to 3 Å to make room for one, and how fast such a form arises is unknown. The learned potential followed up only the first round of those starts, and only where that gave a new or lower form. A formation energy has the Fermi level at the conduction edge, counts O from ½O₂ and H from ½H₂ at rest, and has Kumagai and Oba's correction for a charge's images. A level (q/q′) is the Fermi level at which those charges tie. Levels are counted from the same method's conduction edge in the perfect cell, with its atoms at rest, so a negative one is in the gap and a positive one in the band. That edge is at Γ, from a 2×2×2 mesh. Electrons that spread over more than a quarter of the atoms are the band's, and give no value. Atoms' shares and charges, lengths and harmonic wavenumbers are r²SCAN's. A free energy adds the ideal gas and three modes for each atom that comes or goes, and no other change in the film's vibrations or edges. To see whether the glass itself had relaxed, each full shell's form was undone, with any missing O put back in the best of up to 25 holes. A form one hop away wasn't, and may include such a gain. It's the end of one of the lowest few hops, and others may end lower. A metal counts as bonded to O and to H within 2.65 and 2.45 Å for In, 2.35 and 2.2 Å for Al and 2.5 and 2.25 Å for Zn. A bond to O is broken or made if it passes that by 0.15 Å on both sides. Coordinates are in Å from the O, the vacant site, the H or the middle of two H.", "film's_making": "The film is modelled by 6 cubic and periodic cells of 154 atoms, with no surface and no hydrogen of their own. They're fully oxidised (In at +3, Al at +3, Zn at +2), so no cation dopes them, and they have no carriers. A learned potential cooled each from a melt, at 30 K/ps from 1,900 to 700 K, at no pressure. Its cations began mixed at random, and cells so small can't show whether they would separate. r²SCAN relaxed the cells to zero pressure, though a cube keeps a shear stress, mostly of 1 to 2 GPa, and aged them: it put a vacancy (neutral, and +2) or a proton at each O, or a hydride beside each metal atom, relaxed, undid that and relaxed again, and kept forms that were over 0.04 eV lower with no O–O or metal–metal bond. A wider search can still find lower ones. A sputtered or ALD film isn't made so, and its structure may differ.", "known_errors": "A random sample of defects was repeated, across some tens of amorphous oxides of In or Sn with various other cations. At the same structures, 34 r²SCAN levels differed in VASP by 0.03 eV, and 70 formation energies by 0.05 (root mean squares; 2 and 4% of the gap). From each method's conduction edge, 136 levels lay on average 0.53 eV higher in r²SCAN than in the RPA with G₀W₀'s edge, and 0.38 higher in HSE06 (20 and 14% of G₀W₀'s gap). DD-PBE0's and HISS's differed from the RPA's by 2 and 4% of it (root mean squares), though their gaps are 19 and 23% wider. None of those was a one-electron level, or that of a hydroxyl's own search. The following tests are of the same methods in amorphous In–Ga–Zn oxides, and not in this film. At 34 sites r²SCAN's search was repeated with twice the effort and another seed. Of their 60 forms, 49 kept their energy within 0.05 eV. Seven came out lower, by up to 0.4 eV (about 30% of r²SCAN's gap), and four higher, by up to 0.75. Forms in five compositions were relaxed again in cells eight times as large, in r²SCAN at the lower cutoff and with no new search. Some bare vacancies then gave their electrons to the band, and fell by 0.4 to 1.5 eV (30% of r²SCAN's gap or more), so the small cell can hold forms that a film wouldn't. They were all three neutral ones whose filled level lay within 0.3 eV of the conduction edge, three of 13 from there to 0.7, and seven of nine at +1 within 0.6, but none of 13 deeper forms. With electrons kept at the defect, 39 levels moved by 0.05 eV (root mean square; 4% of that gap), and 81 formation energies by 0.06, but 20 others, in which more than five atoms move over 0.5 Å, by 0.18 (15%). Those tests were made before starts that rearrange the film were added at −1. With about twice the starts, that form's energy then stayed within 0.05 eV at 11 of 16 sites, fell at two, by up to 0.7 eV (about half of r²SCAN's gap), and rose at three, by up to 0.5. In cells eight times as large, 20 forms with two electrons trapped beside one H were relaxed again too. Five of the nine whose filled level lay over r²SCAN's conduction edge or within 0.3 eV of it gave them to the band, but none of 11 deeper ones. With their electrons kept, their levels moved by 0.05 eV (root mean square; 3% of r²SCAN's gap).", "lab_check": "Nothing that this method gives for defects in this film has been checked against measurements. Against six measured amorphous oxides with Sn or Mg, HSE06's gaps were on average 31% too narrow, and HISS's and DD-PBE0's 12 and 15% off (root mean squares). What follows is of the same method in oxides of In, Ga and Zn alone. We found no measured thermodynamic level or formation energy of this defect in an amorphous film, so those and their trends with composition are unchecked. In crystalline ZnO, r²SCAN makes H on an O site a shallow donor, as is observed. Five of hydrogen's harmonic wavenumbers in crystalline ZnO and In₂O₃ were 5.3% from measured ones in r²SCAN (root mean square, with the stretches' anharmonicity taken out), which just misses our bar of 5%. This defect's two were 8% low and 5% high. HSE06's gap of amorphous InGaZnO₄ is 21% under measured ones, and DD-PBE0's and HISS's are 8 to 9% over.", "cell": {"atoms": "In33 Al11 Zn22 O88", "side_Å": 12.48, "film's_density_g/cm³": 5.88}, "site": "cell 1, site 139 (In3Zn), an O that was chosen at random, apart from its cell's others, but its defect then led to a lower form of the cell, in which it needn't be a typical one", "that_O_in_the_perfect_film": {"its_metals_(and_how_many_O_each_has)": "Zn at 2.07 Å (4 O), In at 2.10 Å (5 O), In at 2.23 Å (6 O), In at 2.23 Å (6 O)", "Bader_charge_e": -1.27, "electron's_potential_energy_over_the_mean_at_O_eV": -0.22, "atoms_within_3.5_Å_xyz": "O 0.00 0.00 0.00; Zn 0.75 1.58 1.10; In -0.86 1.20 -1.49; In 0.25 -1.96 -1.03; In -1.46 -0.85 1.46; O -1.16 -0.80 -2.33; O -0.18 -2.51 1.13; O -0.41 0.79 2.64; O 0.12 2.79 -0.27; O -2.95 -1.29 -0.03; O 0.68 1.55 -2.87; O -2.82 0.89 1.59; O 2.63 -1.04 1.91"}, "cell's_gap_eV": {"r²SCAN": 1.15, "HSE06": 2.25, "DD-PBE0": 3.17, "HISS": 3.13, "HSE06, relaxed": 2.31}, "calculated_static_permittivity_in_the_correction": 13.8, "charges": [{"charge": "+1", "starting_structures": "30", "hydrogen_is": "H on metal", "hydrogen": [{"nearest_O_Å": 2.544, "its_metals": "In at 1.73 Å (4 O), In at 2.04 Å (5 O)", "Bader_charge_e": -0.41}], "from_the_chosen_site_Å": 1.47, "film's_change": {"furthest_move": "Zn by 0.89 Å", "move_over_0.5_Å": "1 Zn and 2 O", "bonds_broken": "1 Zn–O", "bonds_made": "3 Zn–O"}, "atoms_within_3.5_Å_xyz": "H 0.00 0.00 0.00; In 0.42 0.66 -1.54; In -0.29 -1.45 1.41; O 0.83 0.25 2.39; O -1.72 -1.90 -0.10; O 1.50 2.23 -0.34; O -1.88 -0.01 1.96; O 0.27 -1.43 -2.37; Zn 1.88 1.72 1.45; O 1.14 -2.73 0.72; Al -0.74 0.99 2.91; O -0.97 1.99 -2.39; In -3.28 -0.34 0.41; In 1.60 -2.75 -1.29", "H's_wavenumbers_cm⁻¹": [1882, 716, 314], "formation_energy_eV": {"r²SCAN": 3.0, "HSE06": 2.83, "DD-PBE0": 3.21, "HISS": 3.24, "HSE06, relaxed": 2.85}, "of_which_the_images'_correction_in_r²SCAN_eV": 0.08, "to_add_for_a_free_energy_eV": {"for its O, against 0.2 bar of O₂": {"100 °C": -0.39}, "for its H, against 0.05 bar of H₂": {"100 °C": 0.29}, "note": "Those two gases can't be in equilibrium together. In H₂, water sets a far lower potential for O, which wasn't calculated."}}, {"charge": "0", "starting_structures": "11, of which 4 gave electrons to the conduction band", "hydrogen_is": "H on metal", "hydrogen": [{"nearest_O_Å": 2.627, "its_metals": "In at 1.80 Å (4 O), In at 2.17 Å (5 O)", "Bader_charge_e": -0.44}], "trapped_electrons": {"of_the_highest_filled_level": "In with 4 O has 33% (and gains 0.47 e)"}, "from_the_chosen_site_Å": 0.78, "film's_change": {"furthest_move": "Zn by 0.84 Å", "move_over_0.5_Å": "1 Zn and 2 O", "bonds_broken": "1 In–O", "bonds_made": "3 Zn–O"}, "trapped_electrons'_Kohn–Sham_level_eV": {"r²SCAN": 0.04, "HSE06": -0.41, "DD-PBE0": -1.22, "HISS": -0.88, "HSE06, relaxed": -0.49}, "formation_energy_eV": {"r²SCAN": 3.99, "HSE06": 3.7, "DD-PBE0": 3.72, "HISS": 3.93, "HSE06, relaxed": 3.7}}, {"charge": "−1", "starting_structures": "90, of which 32 gave electrons to the conduction band, 5 went to another place or bonding and 3 trapped their charge elsewhere in the film", "hydrogen_is": "H on metal", "hydrogen": [{"nearest_O_Å": 2.543, "its_metals": "In at 1.74 Å (4 O)", "Bader_charge_e": -0.39}], "trapped_electrons": {"of_the_highest_filled_level": "In with 4 O has 24% (and gains 0.81 e), In with 4 O has 10% (and gains 0.35 e)", "closest_of_those_metals": "In–In at 2.93 Å, against 3.22 in the perfect film"}, "from_the_chosen_site_Å": 2.31, "film's_change": {"furthest_move": "O by 0.99 Å", "move_over_0.5_Å": "2 O and 1 Zn", "bonds_broken": "2 In–O", "bonds_made": "3 Zn–O"}, "atoms_within_3.5_Å_xyz": "H 0.00 0.00 0.00; In 1.02 0.22 -1.38; O -0.96 -2.35 0.06; O -1.45 -0.37 2.17; In -2.52 -0.77 0.47; O 1.45 -0.34 2.32; In 0.77 -2.27 1.37; O 2.21 1.75 -0.23; O -0.22 1.63 -2.39; Al -0.09 0.45 2.90; O 0.85 -1.77 -2.34; O -2.58 -0.44 -1.63; Zn -1.57 2.47 1.28; Zn 2.56 1.19 1.56; O -2.91 1.47 0.34; In -1.38 -2.16 -2.08; O -0.18 2.19 2.61", "H's_wavenumbers_cm⁻¹": [1740, 635, 526], "trapped_electrons'_Kohn–Sham_level_eV": {"r²SCAN": -0.29, "HSE06": -0.88, "DD-PBE0": -1.71, "HISS": -1.41, "HSE06, relaxed": -0.94}, "formation_energy_eV": {"r²SCAN": 4.21, "HSE06": 3.7, "DD-PBE0": 3.31, "HISS": 3.55, "HSE06, relaxed": 3.66}, "of_which_the_images'_correction_in_r²SCAN_eV": 0.11, "to_add_for_a_free_energy_eV": {"for its O, against 0.2 bar of O₂": {"100 °C": -0.39}, "for its H, against 0.05 bar of H₂": {"100 °C": 0.29}, "note": "Those two gases can't be in equilibrium together. In H₂, water sets a far lower potential for O, which wasn't calculated."}}], "level_(+1/−1)_from_the_conduction_edge_eV": {"r²SCAN": 0.6, "HSE06": 0.44, "DD-PBE0": 0.05, "HISS": 0.15, "HSE06, relaxed": 0.4}, "stable_charge_at_the_conduction_edge,_before_any_hop": {"r²SCAN": "+1", "HSE06": "+1", "DD-PBE0": "+1", "HISS": "+1", "HSE06, relaxed": "+1"}, "those_methods_agree_on_it": true, "notes": ["Adding this defect and undoing it lowered the cell by 0.09 eV in r²SCAN, so the search began again from the lower cell, in which the chosen O may have moved, and all values are counted from that.", "At charge 0, in r²SCAN, HSE06 and relaxed HSE06, the highest filled level lies over the conduction edge or within 0.6 eV of it, so in a larger cell the band may take its electrons.", "At charge −1, in r²SCAN, the highest filled level lies over the conduction edge or within 0.3 eV of it, so in a larger cell the band may take its electrons.", "At charge −1, a start whose charge was trapped further off, and so doesn't count as this defect's, lay 0.3 eV lower in the search."], "note_on_the_runs": "A run of rough relaxations has up to four, with the time of all and the steps of the longest.", "run_times": ["rough r²SCAN relaxations of a search, in our DFT code, 93 runs (154 atoms): 83 to 2,699 s each on 4 vCPUs (AMD EPYC, AMD EPYC 9755, Intel Xeon).", "relaxations with a learned potential, and not DFT, 4 runs (154 atoms): 6 s each on one shared H100.", "r²SCAN relaxation and single point, in our DFT code, 6 runs (154 atoms): 129 to 212 s each on 8 vCPUs (AMD EPYC, AMD EPYC 9755, Intel Xeon).", "single points in HSE06, DD-PBE0, HISS, with the search for lower states, in our DFT code, 4 runs (154 atoms): 39 to 88 s each on one H100.", "HSE06 relaxation and single point, in our DFT code, 4 runs (154 atoms): 22 to 47 s each on one H100.", "r²SCAN force constants by finite differences, in our DFT code, 3 runs (154 atoms): 202 to 300 s each on 8 vCPUs (Intel Xeon).", "the molecule O₂ in each method, in our DFT code (2 atoms): 195 s on 8 vCPUs (AMD EPYC).", "the molecule H₂ in each method, in our DFT code (2 atoms): 158 s on 8 vCPUs (AMD EPYC).", "single points in r²SCAN, HSE06, DD-PBE0, HISS, with the search for lower states, in our DFT code (154 atoms): 112 s on one H100.", "single points in HSE06, with the search for lower states, in our DFT code (154 atoms): 36 s on one H100."]}